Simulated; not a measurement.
{"formula": "KLuGeSe3", "space_group": "P2_1/m", "property": "spin–orbit splittings at the band edges", "method": {"name": "r²SCAN with spin–orbit coupling", "program": "dft", "known_error": "In our tests on 11 semiconductors with no atom heavier than tellurium, r²SCAN's split-off energies were typically 5% under the measured ones (in Carrier and Wei, arXiv:cond-mat/0403409), while its gaps are usually too narrow, and its spin splittings have had only one test against measurement (Sakano et al., arXiv:1205.3005)."}, "notes": ["The bands, and so the gap, were made self-consistent with spin–orbit coupling, with no atom moved.", "The crystal has an inversion, which with time reversal keeps every level twofold, so no band's spins are split.", "Coordinates of k are in the reciprocal axes of the conventional cell.", "The remaining notes are on the crystal's structure and ground state.", "The gap in r²SCAN+rVV10 is typically 20 to 30% too narrow, by our tests."], "values": {"r²SCAN_gap_without_the_coupling_eV": 1.22, "r²SCAN_gap_with_the_coupling_eV": 1.2, "valence_top_at": "near k = (0.5, 0.1, −0.5)", "conduction_bottom_at": "near k = (0.05, 0, 0.17)", "valence_spin_splitting_meV": 0, "valence_spin_splitting_coefficient_α_eV_Å": 0, "conduction_spin_splitting_meV": 0, "conduction_spin_splitting_coefficient_α_eV_Å": 0}, "structure": {"cell": {"a": 8.423, "b": 3.954, "c": 10.712, "beta": 108.95}, "sites": [["K", "2e", 0.2297, 0.25, 0.2766], ["Lu", "2e", 0.6341, 0.25, 0.1564], ["Ge", "2e", 0.1277, 0.25, 0.5558], ["Se", "2e", 0.1125, 0.25, 0.7801], ["Se", "2e", 0.6091, 0.25, 0.8931], ["Se", "2e", 0.6622, 0.25, 0.4271]], "relaxed_in": "r²SCAN+rVV10", "starting_structure": "a calculated one from the Open Quantum Materials Database"}, "ground_state": {"method": "r²SCAN+rVV10", "program": "dft", "energy_above_hull_meV_per_atom": 22, "magnetic_order": "none"}, "notes_on_the_results": {"notes": ["Without the coupling, neither edge is a threefold level that lies clear of the other bands, so no split-off energy is given."]}, "run_times": {"this_property": ["r²SCAN single point, 2 runs (12 atoms): 11 s (30 k-points) and 31 s (120 k-points) on 4 vCPUs (Intel Xeon).", "r²SCAN single point with band energies (12 atoms, 30 k-points, bands at 69 k-points): 15 s on 16 vCPUs (Intel Xeon).", "r²SCAN single point with band energies, 2 runs (12 atoms, 30 k-points): 28 s (bands at 34 k-points) and 28 s (bands at 30 k-points) on 4 vCPUs (Intel Xeon).", "r²SCAN+SOC single point with band energies (12 atoms, 30 k-points, with a search for the band edges over many further k-points): 32 s on 16 vCPUs (Intel Xeon).", "Together these used 19 vCPU-minutes."]}}